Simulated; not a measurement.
{"series": "dissociative adsorption, as the crystal changes (reaction: PH₃(g) → PH₂* + H*; face: (001)-2×1; cover of the other sites: none; site: neighbouring atoms of two dimers in one row)", "what_changes": "the crystal", "about": "These values are gathered from the members' own records, and the series may have further members that aren't given here. A pair of members is compared in the methods that have both. The methods disagree on it if two put it in opposite orders, each by more than any stated margin, and it's otherwise too close to tell if one is within that margin. Signs are counted likewise. A percentage is null where the mean size is within the margin. Agreement between methods doesn't show that they're right.", "quantities": [{"quantity": "the barrier from the lowest earlier minimum on the surface to the saddle, in eV", "methods_and_checks": ["Plane-wave PAW DFT on slabs in the DFT code, with no zero-point terms. A learned potential proposed the structures, r²SCAN+rVV10 converged them, and any other method is a single point on those. This sort of step missed our check against measurements. Against 3 measured activation energies of hydrides' and HCl's sticking on Si(001) and Ge(001), with zero-point terms added and the lowest of our mechanisms for each, r²SCAN+rVV10 was off by 0.33 eV on average (98% of their mean size), and too low in each. On the same structures the error was 0.26 eV (77%) in HSE06-D3(BJ), 0.21 eV (62%) in rev-vdW-DF2, 0.19 eV (57%) in RPBE. An apparent activation energy of sticking is only a rough measure of the saddle's energy from the gas. RPBE has no dispersion term, so can put a state that dispersion binds, as it does a large adsorbed molecule, far too high. The methods' agreement is therefore also counted without it."], "members": [{"member": "Ge, at neighbouring atoms of two dimers in one row (bare Ge and bare Ge)", "r²SCAN+rVV10": 0.63, "HSE06-D3(BJ)": 0.75, "rev-vdW-DF2": 0.66, "RPBE": 0.67}, {"member": "Si, at neighbouring atoms of two dimers in one row (bare Si and bare Si)", "note": "Its own record lists a doubt.", "r²SCAN+rVV10": 0.43, "HSE06-D3(BJ)": 0.53, "rev-vdW-DF2": 0.41, "RPBE": 0.41}], "agreement": {"margin": 0.03, "all methods but RPBE": {"on_each_member's_sign": {"agree": 2, "disagree": 0}, "on_each_pair's_order": {"agree": 1, "disagree": 0}}, "all methods": {"on_each_member's_sign": {"agree": 2, "disagree": 0}, "on_each_pair's_order": {"agree": 1, "disagree": 0}}, "HSE06-D3(BJ) against r²SCAN+rVV10": {"on_each_member's_sign": {"agree": 2, "disagree": 0}, "on_each_pair's_order": {"agree": 1, "disagree": 0}, "mean_difference": 0.11, "mean_absolute_difference_as_percent_of_the_mean_size": 20.8, "mean_absolute_difference_in_changes_between_members_as_percent_of_their_mean_size": 10.0}, "rev-vdW-DF2 against r²SCAN+rVV10": {"on_each_member's_sign": {"agree": 2, "disagree": 0}, "on_each_pair's_order": {"agree": 1, "disagree": 0}, "mean_difference": 0.005, "mean_absolute_difference_as_percent_of_the_mean_size": 4.7, "mean_absolute_difference_in_changes_between_members_as_percent_of_their_mean_size": 25.0}, "RPBE against r²SCAN+rVV10": {"on_each_member's_sign": {"agree": 2, "disagree": 0}, "on_each_pair's_order": {"agree": 1, "disagree": 0}, "mean_difference": 0.01, "mean_absolute_difference_as_percent_of_the_mean_size": 5.7, "mean_absolute_difference_in_changes_between_members_as_percent_of_their_mean_size": 30.0}}}, {"quantity": "the largest rise on the whole way from the reactants to the products, any desorption included, in eV", "methods_and_checks": ["Plane-wave PAW DFT on slabs in the DFT code, with no zero-point terms. A learned potential proposed the structures, r²SCAN+rVV10 converged them, and any other method is a single point on those. This sort of step missed our check against measurements. Against 3 measured activation energies of hydrides' and HCl's sticking on Si(001) and Ge(001), with zero-point terms added and the lowest of our mechanisms for each, r²SCAN+rVV10 was off by 0.33 eV on average (98% of their mean size), and too low in each. On the same structures the error was 0.26 eV (77%) in HSE06-D3(BJ), 0.21 eV (62%) in rev-vdW-DF2, 0.19 eV (57%) in RPBE. An apparent activation energy of sticking is only a rough measure of the saddle's energy from the gas. RPBE has no dispersion term, so can put a state that dispersion binds, as it does a large adsorbed molecule, far too high. The methods' agreement is therefore also counted without it."], "members": [{"member": "Ge, at neighbouring atoms of two dimers in one row (bare Ge and bare Ge)", "r²SCAN+rVV10": 0.63, "HSE06-D3(BJ)": 0.75, "rev-vdW-DF2": 0.66, "RPBE": 0.67}, {"member": "Si, at neighbouring atoms of two dimers in one row (bare Si and bare Si)", "note": "Its own record lists a doubt.", "r²SCAN+rVV10": 0.43, "HSE06-D3(BJ)": 0.53, "rev-vdW-DF2": 0.41, "RPBE": 0.41}], "agreement": {"margin": 0.03, "all methods but RPBE": {"on_each_member's_sign": {"agree": 2, "disagree": 0}, "on_each_pair's_order": {"agree": 1, "disagree": 0}}, "all methods": {"on_each_member's_sign": {"agree": 2, "disagree": 0}, "on_each_pair's_order": {"agree": 1, "disagree": 0}}, "HSE06-D3(BJ) against r²SCAN+rVV10": {"on_each_member's_sign": {"agree": 2, "disagree": 0}, "on_each_pair's_order": {"agree": 1, "disagree": 0}, "mean_difference": 0.11, "mean_absolute_difference_as_percent_of_the_mean_size": 20.8, "mean_absolute_difference_in_changes_between_members_as_percent_of_their_mean_size": 10.0}, "rev-vdW-DF2 against r²SCAN+rVV10": {"on_each_member's_sign": {"agree": 2, "disagree": 0}, "on_each_pair's_order": {"agree": 1, "disagree": 0}, "mean_difference": 0.005, "mean_absolute_difference_as_percent_of_the_mean_size": 4.7, "mean_absolute_difference_in_changes_between_members_as_percent_of_their_mean_size": 25.0}, "RPBE against r²SCAN+rVV10": {"on_each_member's_sign": {"agree": 2, "disagree": 0}, "on_each_pair's_order": {"agree": 1, "disagree": 0}, "mean_difference": 0.01, "mean_absolute_difference_as_percent_of_the_mean_size": 5.7, "mean_absolute_difference_in_changes_between_members_as_percent_of_their_mean_size": 30.0}}}, {"quantity": "the saddle's energy from the gas, in eV", "methods_and_checks": ["Plane-wave PAW DFT on slabs in the DFT code, with no zero-point terms. A learned potential proposed the structures, r²SCAN+rVV10 converged them, and any other method is a single point on those. This sort of step missed our check against measurements. Against 3 measured activation energies of hydrides' and HCl's sticking on Si(001) and Ge(001), with zero-point terms added and the lowest of our mechanisms for each, r²SCAN+rVV10 was off by 0.33 eV on average (98% of their mean size), and too low in each. On the same structures the error was 0.26 eV (77%) in HSE06-D3(BJ), 0.21 eV (62%) in rev-vdW-DF2, 0.19 eV (57%) in RPBE. An apparent activation energy of sticking is only a rough measure of the saddle's energy from the gas. RPBE has no dispersion term, so can put a state that dispersion binds, as it does a large adsorbed molecule, far too high. The methods' agreement is therefore also counted without it."], "members": [{"member": "Ge, at neighbouring atoms of two dimers in one row (bare Ge and bare Ge)", "r²SCAN+rVV10": -0.41, "HSE06-D3(BJ)": -0.38, "rev-vdW-DF2": -0.17, "RPBE": 0.27}, {"member": "Si, at neighbouring atoms of two dimers in one row (bare Si and bare Si)", "note": "Its own record lists a doubt.", "r²SCAN+rVV10": -0.87, "HSE06-D3(BJ)": -0.9, "rev-vdW-DF2": -0.73, "RPBE": -0.3}], "agreement": {"margin": 0.03, "all methods but RPBE": {"on_each_member's_sign": {"agree": 2, "disagree": 0}, "on_each_pair's_order": {"agree": 1, "disagree": 0}}, "all methods": {"on_each_member's_sign": {"agree": 1, "disagree": 1}, "on_each_pair's_order": {"agree": 1, "disagree": 0}}, "HSE06-D3(BJ) against r²SCAN+rVV10": {"on_each_member's_sign": {"agree": 2, "disagree": 0}, "on_each_pair's_order": {"agree": 1, "disagree": 0}, "mean_difference": 0.0, "mean_absolute_difference_as_percent_of_the_mean_size": 4.7, "mean_absolute_difference_in_changes_between_members_as_percent_of_their_mean_size": 13.0}, "rev-vdW-DF2 against r²SCAN+rVV10": {"on_each_member's_sign": {"agree": 2, "disagree": 0}, "on_each_pair's_order": {"agree": 1, "disagree": 0}, "mean_difference": 0.19, "mean_absolute_difference_as_percent_of_the_mean_size": 29.7, "mean_absolute_difference_in_changes_between_members_as_percent_of_their_mean_size": 21.7}, "RPBE against r²SCAN+rVV10": {"on_each_member's_sign": {"agree": 1, "disagree": 1}, "on_each_pair's_order": {"agree": 1, "disagree": 0}, "mean_difference": 0.625, "mean_absolute_difference_as_percent_of_the_mean_size": 97.7, "mean_absolute_difference_in_changes_between_members_as_percent_of_their_mean_size": 23.9}}}, {"quantity": "the adsorption energy, in eV", "methods_and_checks": ["Plane-wave PAW DFT on slabs in the DFT code, with no zero-point terms. A learned potential proposed the structures, r²SCAN+rVV10 converged them, and any other method is a single point on those. This sort of step missed our check against measurements. Against 3 measured activation energies of hydrides' and HCl's sticking on Si(001) and Ge(001), with zero-point terms added and the lowest of our mechanisms for each, r²SCAN+rVV10 was off by 0.33 eV on average (98% of their mean size), and too low in each. On the same structures the error was 0.26 eV (77%) in HSE06-D3(BJ), 0.21 eV (62%) in rev-vdW-DF2, 0.19 eV (57%) in RPBE. An apparent activation energy of sticking is only a rough measure of the saddle's energy from the gas. RPBE has no dispersion term, so can put a state that dispersion binds, as it does a large adsorbed molecule, far too high. The methods' agreement is therefore also counted without it."], "members": [{"member": "Ge, at neighbouring atoms of two dimers in one row (bare Ge and bare Ge)", "r²SCAN+rVV10": -1.04, "HSE06-D3(BJ)": -1.13, "rev-vdW-DF2": -0.83, "RPBE": -0.4}, {"member": "Si, at neighbouring atoms of two dimers in one row (bare Si and bare Si)", "note": "Its own record lists a doubt.", "r²SCAN+rVV10": -1.3, "HSE06-D3(BJ)": -1.42, "rev-vdW-DF2": -1.14, "RPBE": -0.71}], "agreement": {"margin": 0.03, "all methods but RPBE": {"on_each_member's_sign": {"agree": 2, "disagree": 0}, "on_each_pair's_order": {"agree": 1, "disagree": 0}}, "all methods": {"on_each_member's_sign": {"agree": 2, "disagree": 0}, "on_each_pair's_order": {"agree": 1, "disagree": 0}}, "HSE06-D3(BJ) against r²SCAN+rVV10": {"on_each_member's_sign": {"agree": 2, "disagree": 0}, "on_each_pair's_order": {"agree": 1, "disagree": 0}, "mean_difference": -0.105, "mean_absolute_difference_as_percent_of_the_mean_size": 9.0, "mean_absolute_difference_in_changes_between_members_as_percent_of_their_mean_size": 11.5}, "rev-vdW-DF2 against r²SCAN+rVV10": {"on_each_member's_sign": {"agree": 2, "disagree": 0}, "on_each_pair's_order": {"agree": 1, "disagree": 0}, "mean_difference": 0.185, "mean_absolute_difference_as_percent_of_the_mean_size": 15.8, "mean_absolute_difference_in_changes_between_members_as_percent_of_their_mean_size": 19.2}, "RPBE against r²SCAN+rVV10": {"on_each_member's_sign": {"agree": 2, "disagree": 0}, "on_each_pair's_order": {"agree": 1, "disagree": 0}, "mean_difference": 0.615, "mean_absolute_difference_as_percent_of_the_mean_size": 52.6, "mean_absolute_difference_in_changes_between_members_as_percent_of_their_mean_size": 19.2}}}, {"quantity": "the reaction energy, in eV", "methods_and_checks": ["Plane-wave PAW DFT on slabs in the DFT code, with no zero-point terms. A learned potential proposed the structures, r²SCAN+rVV10 converged them, and any other method is a single point on those. This sort of step missed our check against measurements. Against 3 measured activation energies of hydrides' and HCl's sticking on Si(001) and Ge(001), with zero-point terms added and the lowest of our mechanisms for each, r²SCAN+rVV10 was off by 0.33 eV on average (98% of their mean size), and too low in each. On the same structures the error was 0.26 eV (77%) in HSE06-D3(BJ), 0.21 eV (62%) in rev-vdW-DF2, 0.19 eV (57%) in RPBE. An apparent activation energy of sticking is only a rough measure of the saddle's energy from the gas. RPBE has no dispersion term, so can put a state that dispersion binds, as it does a large adsorbed molecule, far too high. The methods' agreement is therefore also counted without it."], "members": [{"member": "Ge, at neighbouring atoms of two dimers in one row (bare Ge and bare Ge)", "r²SCAN+rVV10": -1.35, "HSE06-D3(BJ)": -1.37, "rev-vdW-DF2": -1.01, "RPBE": -0.62}, {"member": "Si, at neighbouring atoms of two dimers in one row (bare Si and bare Si)", "note": "Its own record lists a doubt.", "r²SCAN+rVV10": -2.26, "HSE06-D3(BJ)": -2.24, "rev-vdW-DF2": -1.84, "RPBE": -1.46}], "agreement": {"margin": 0.03, "all methods but RPBE": {"on_each_member's_sign": {"agree": 2, "disagree": 0}, "on_each_pair's_order": {"agree": 1, "disagree": 0}}, "all methods": {"on_each_member's_sign": {"agree": 2, "disagree": 0}, "on_each_pair's_order": {"agree": 1, "disagree": 0}}, "HSE06-D3(BJ) against r²SCAN+rVV10": {"on_each_member's_sign": {"agree": 2, "disagree": 0}, "on_each_pair's_order": {"agree": 1, "disagree": 0}, "mean_difference": 0.0, "mean_absolute_difference_as_percent_of_the_mean_size": 1.1, "mean_absolute_difference_in_changes_between_members_as_percent_of_their_mean_size": 4.4}, "rev-vdW-DF2 against r²SCAN+rVV10": {"on_each_member's_sign": {"agree": 2, "disagree": 0}, "on_each_pair's_order": {"agree": 1, "disagree": 0}, "mean_difference": 0.38, "mean_absolute_difference_as_percent_of_the_mean_size": 21.1, "mean_absolute_difference_in_changes_between_members_as_percent_of_their_mean_size": 8.8}, "RPBE against r²SCAN+rVV10": {"on_each_member's_sign": {"agree": 2, "disagree": 0}, "on_each_pair's_order": {"agree": 1, "disagree": 0}, "mean_difference": 0.765, "mean_absolute_difference_as_percent_of_the_mean_size": 42.4, "mean_absolute_difference_in_changes_between_members_as_percent_of_their_mean_size": 7.7}}}]}